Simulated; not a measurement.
{"formula": "ZrIrSn", "space_group": "P-62c", "property": "relaxed structure and ground state", "method": {"name": "SCAN", "program": "VASP 6.6.1", "in_general": "The crystal is relaxed with density functional theory in VASP, a plane-wave PAW code, using SCAN, a meta-GGA functional, with spin. DFT starts from a learned potential's guess (PET-MAD or PET-OMat) where that lies near the starting structure, and from the starting structure too where the guess goes far. A few collinear magnetic orders are tried wherever a moment survives, and the relaxation keeps the starting symmetry unless such an order lowers it. All this is at 0 K, for perfectly ordered crystals, without zero-point energy, spin–orbit coupling, a Hubbard U or long-range dispersion forces. VASP gives the energies, forces and stresses, and our own optimiser moves the atoms and the cell, with the stress corrected for the finite cutoff."}, "values": {"volume_Å3_per_atom": 18.95, "density_g_per_cm3": 11.75, "formation_energy_eV_per_atom": -0.942, "band_gap_eV": 0.0, "magnetic_order": "none"}, "structure": {"cell": {"a": 7.295, "c": 7.399}, "sites": [["Zr", "6h", 0.0172, 0.404, 0.25], ["Ir", "2b", 0, 0, 0.25], ["Ir", "4f", "1/3", "2/3", 0.5377], ["Sn", "6g", 0.7305, 0, 0]], "relaxed_in": "SCAN", "starting_structure": "a calculated one from the Materials Project", "before_relaxation": {"space_group": "P-62c", "cell": {"a": 7.352, "c": 7.406}, "sites": [["Zr", "6h", 0.0189, 0.4045, 0.25], ["Ir", "2b", 0, 0, 0.25], ["Ir", "4f", "1/3", "2/3", 0.5385], ["Sn", "6g", 0.7296, 0, 0]]}}, "notes_on_the_results": {"notes": ["Relaxed ZrIrSn: space group P-62c, 18 atoms in the primitive cell, 18.95 Å³ per atom, 11.75 g/cm³", "Neighbours: Zr has 5 Ir (2 at 2.82, 1 at 2.89 and 2 at 3.02 Å), 6 Sn (2 at 3.07, 2 at 3.09 and 2 at 3.21 Å) and 4 Zr (2 at 3.70 and 2 at 3.71 Å). Ir1 has 6 Sn at 2.70 Å and 3 Zr at 2.89 Å. Ir2 has 3 Sn at 2.71 Å, 6 Zr (3 at 2.82 and 3 at 3.02 Å) and 1 Ir at 3.14 Å. Sn has 4 Ir (2 at 2.70 and 2 at 2.71 Å) and 6 Zr (2 at 3.07, 2 at 3.09 and 2 at 3.21 Å). The shortest Sn–Sn distance is 3.40 Å.", "Formation energy: −0.942 eV per atom, from ω-Zr (space group P6/mmm; SCAN puts this form 15 meV per atom lower than hcp Zr), fcc Ir (space group Fm-3m) and grey Sn (space group Fd-3m).", "Magnetism: no moments. No lower state came from starting with parallel spins.", "Band gap (SCAN): none, so it is a metal. The density of states at the Fermi level, averaged over about 0.1 eV, is 0.46 per eV per atom."]}, "run_times": {"this_calculation": ["The learned potential PET-MAD, first guess at the structure, which DFT may not use (18 atoms): 11 s on 4 vCPUs (AMD EPYC).", "VASP, SCAN single point, 2 runs (18 atoms, light settings): 24 min (5×5×5 k-mesh) and 33 min (3×3×3 k-mesh, spin-polarised) on 4 vCPUs (AMD EPYC).", "VASP, SCAN single point, 2 runs (18 atoms): 16 min (6×6×6 k-mesh) and 80 min (5×5×5 k-mesh, spin-polarised, light settings) on 16 vCPUs.", "The learned potential PET-OMat, finite-difference Hessian to precondition DFT's relaxation (18 atoms): 14 s on 4 vCPUs (AMD EPYC).", "VASP, SCAN relaxation (18 atoms, 4×4×4 k-mesh, 3 steps): 21 min on 16 vCPUs (AMD EPYC).", "VASP, SCAN single point with band energies (18 atoms, 6×6×6 k-mesh, bands at 58 k-points): 23 min on 16 vCPUs (Intel Xeon).", "Together these used 41 vCPU-hours."]}}